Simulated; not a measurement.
{"formula": "MoRuP", "space_group": "Pnma", "property": "core-level shift in X-ray photoemission", "of": {"line": "Mo 3d", "reference": "molybdenum, in space group 229"}, "method": {"name": "r²SCAN without spin–orbit coupling, with a core electron lifted to the Fermi level on one atom in a supercell of 48 atoms, and the valence electrons relaxed (ΔSCF). Our own script subtracts the reference crystal's result", "program": "VASP 6.6.1", "known_error": "Our only tests on magnets were ten lines of Fe, Co, Ni, NiO, Co₃Sn₂S₂, CuBi₂O₄ and VN (to which r²SCAN gives moments), of which divalent Cu's lay 1.5 eV below the measured one, and the others from 0.7 below to 0.4 above, while in ionic oxides without moments most lines were about 1 eV too high."}, "notes": ["A positive shift is a higher binding energy than the reference's. The initial-state part is from the level's depth in the ground state, and the screening part is positive where the hole is screened less well than in the reference. Satellites, vibrations and surfaces are left out.", "The level's depth is from the crystal's own cell, and the screening part from two runs of the supercell with the same settings, with the hole and without. There the hole's atom is a species of its own, and the others may have softer PAW files.", "The reference was calculated at its measured structure.", "The remaining notes are on the crystal's structure and ground state.", "The measured crystal that matches it was made under high pressure, and may be only metastable at normal pressure.", "r²SCAN can give a metal moments that are too large, or that the real one lacks, and can choose the wrong order."], "caution": "The crystal's structure or ground state is in some doubt; see the notes after the results.", "structure": {"cell": {"a": 6.105, "b": 3.818, "c": 6.945}, "sites": [["Mo", "4c", 0.0264, 0.25, 0.1676], ["Ru", "4c", 0.1419, 0.25, 0.5673], ["P", "4c", 0.2605, 0.25, 0.8818]], "relaxed_in": "r²SCAN", "starting_structure": "a measured one from the Crystallography Open Database"}, "values": {"binding_energy_from_the_fermi_level_eV": 227.63, "binding_energy_shift_eV": -0.27, "initial_state_part_eV": 0.08, "screening_part_eV": -0.34, "counted_from": "the Fermi level", "reference_counted_from": "the Fermi level"}, "ground_state": {"method": "r²SCAN", "program": "our DFT code", "energy_above_hull_meV_per_atom": 0, "magnetic_order": "antiferromagnetic"}, "notes_on_the_results": {"notes": ["The spins were started in the crystal's antiferromagnetic order. The reference, molybdenum, is calculated with no moments allowed, so any shift includes what the moments themselves do. The calculated moment on Mo, if it is real, would split the line into a multiplet. That is left out, since the level is averaged over both spins, so a spectrum's tallest peak may lie elsewhere. The hole changes its atom's valence moment from 0.5 to 0.0 μB. A real line then has satellites, and this is the energy of its best screened part.", "The remaining notes are on the crystal's structure and ground state.", "Learned potentials relaxed some other structures of this formula and put them higher, and DFT didn't calculate them, so one may still be lower."]}, "run_times": {"this_property": ["VASP, r²SCAN ground state with its core levels, 2 runs: 26 s (1 atom, 24×24×24 k-mesh) and 7.9 min (12 atoms, 540 k-points, spin-polarised) on 16 vCPUs.", "VASP, r²SCAN ΔSCF core-level binding energy from a ground state and a core-hole run, 2 runs: 4.3 min (27 atoms, 4×4×4 k-mesh) and 28 min (48 atoms, 45 k-points, spin-polarised) on 16 vCPUs (AMD EPYC).", "Together these used 11 vCPU-hours.", "Its runs, timed or not, include those on its reference."]}}